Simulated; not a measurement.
{"formula": "GdMg2", "space_group": "Fd-3m", "property": "surface energy and work function", "of": {"face": "(1 0 0)", "termination": "half a plane of Mg, with Gd at 1.08 Å beneath it as cut"}, "method": {"name": "r²SCAN on a slab", "program": "dft", "known_error": "In our r²SCAN tests on four faces of Fe and Ni, work functions were 0.25 to 1.0 eV too low, and Fe's mean surface energy matched measurement; other magnets' are untested."}, "notes": ["The slab was started in the crystal's magnetic order, and no other was tried at the face.", "The surface stress is rough: in our test on one face of a metal, it went from 0.8 to 1.9 N/m with the mesh and the thickness.", "The moments are sizes, for each element's outermost atoms, however deep those lie. Each is within a sphere whose radius is about 0.4 of its atom's shortest bond, so a change in that bond at the face changes the value by that alone.", "The cut leaves half of one plane on each side, and a face that ends in a whole plane can have very different values.", "The cut breaks 27.0 Gd–Mg (3.56 to 3.58 Å), 10.8 Mg–Mg (3.04 Å) and 5.4 Gd–Gd (3.73 Å) bonds per nm², for the two new faces together.", "The slab is bare and stoichiometric. A learned potential (PET-OMat, with Tb for Gd) chose its cut and starting positions, from which r²SCAN relaxed it. A reconstruction may have been missed, and no other thickness was tried.", "The remaining notes are on the crystal's structure and ground state.", "r²SCAN can choose the wrong magnetic order in a metal."], "caution": "The crystal's structure or ground state is in some doubt; see the notes after the results.", "values": {"surface_energy_J_per_m2": 1.01, "work_function_eV": 3.39, "tensile_surface_stress_averaged_over_directions_N_per_m": 0.4, "outer_atoms_move_out_from_slab_middle_A": {"Mg": -0.12}, "moment_within_spheres_of_topmost_atoms_μB": {"Gd": 7.58}, "their_moment_within_spheres_in_the_crystal_μB": {"Gd": 7.65}}, "structure": {"origin_choice": 2, "cell": {"a": 8.599}, "sites": [["Gd", "8a", 0.125, 0.125, 0.125], ["Mg", "16d", 0.5, 0.5, 0.5]], "relaxed_in": "r²SCAN", "starting_structure": "a measured one from the Crystallography Open Database", "slab": {"atoms": 36, "thickness_A": 12.9, "surface_cell": {"a": 6.07, "b": 12.17, "gamma": 90.0}}}, "ground_state": {"method": "r²SCAN", "program": "dft", "energy_above_hull_meV_per_atom": 0, "magnetic_order": "antiferromagnetic"}, "notes_on_the_results": {"notes": ["Another cut of this face gives 0.99 J/m², as the mean of its two sides.", "The remaining notes are on the crystal's structure and ground state.", "In its magnetic order, a distortion shifts atoms by up to 0.01 Å, which is averaged out in the structure that is given."]}, "run_times": {"this_property": ["The learned potential PET-OMat, first guess at the structure, which DFT may not use (12 atoms): 9 s on 4 vCPUs (Intel Xeon).", "The learned potential PET-OMat, screening and relaxations of candidate slabs, 4 runs (at most 96 atoms): from 37 s (1 face) to 2.0 min (7 faces) on 16 vCPUs (AMD EPYC), summing to 4.3 min.", "r²SCAN relaxation in a fixed cell, 6 runs (spin-polarised, cell with vacuum): from 64 s (24 atoms, 36 k-points, 5 steps) to 4.8 min (48 atoms, 24 k-points, 4 steps) on 16 vCPUs (AMD EPYC), summing to 17 min.", "r²SCAN single point, 10 runs (spin-polarised): from 40 s (12 atoms, 567 k-points) to 6.5 min (48 atoms, 54 k-points, cell with vacuum) on 16 vCPUs (AMD EPYC), summing to 27 min.", "Together these used 13 vCPU-hours.", "These runs were for 6 cuts of its faces together."]}}